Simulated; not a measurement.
{"formula": "Ba2LaRuO6", "space_group": "C2/m", "property": "a calculation that gave no result", "of": {"calculation": "spin-polarised G₀W₀", "settings": {"start": "r²SCAN"}}, "method": {"name": "spin-polarised G₀W₀, for the crystal as relaxed in r²SCAN", "program": "VASP 6.6.1"}, "notes": ["The remaining notes are on the crystal's structure and ground state.", "r²SCAN can choose the wrong magnetic order, or give one to a crystal that really has none."], "caution": "The crystal's structure or ground state is in some doubt; see the notes after the results.", "structure": {"cell": {"a": 10.446, "b": 6.027, "c": 6.098, "beta": 125.24}, "sites": [["Ba", "4i", 0.2477, 0, 0.7443], ["La", "2a", 0, 0, 0], ["Ru", "2d", 0, 0.5, 0.5], ["O", "4i", 0.2738, 0, 0.2219], ["O", "8j", 0.0278, 0.2709, 0.3029]], "relaxed_in": "r²SCAN", "starting_structure": "a measured one from the Crystallography Open Database"}, "ground_state": {"method": "r²SCAN", "program": "our DFT code", "energy_above_hull_meV_per_atom": 0, "magnetic_order": "antiferromagnetic"}, "notes_on_the_results": {"notes": ["In so large a cell the basis's effect is found with parallel spins, and with those r²SCAN+U left no gap.", "The remaining notes are on the crystal's structure and ground state.", "The crystal's relaxation began in space group P-1 with 10 atoms in the primitive cell, and ended within 0.03 Å of the higher symmetry of space group C2/m.", "Without a U, the gap in r²SCAN of a compound with moments on an open d shell can be several times too narrow.", "The ground state leaves out spin–orbit coupling, which is strong on Ru, and can change or remove the moments, and with them the order and any gap."]}, "run_times": {"this_calculation": ["VASP, G₀W₀@r²SCAN quasiparticle energies with their ground state (20 atoms, 2 k-points, 800 bands, 100 eV screening cutoff, spin-polarised): 6.8 min on 16 vCPUs (AMD EPYC).", "VASP, ground state for G₀W₀, unfinished, 2 runs (10 atoms, 4 k-points): 68 to 99 s each on 16 vCPUs (AMD EPYC).", "Together these used 2.6 vCPU-hours."]}}